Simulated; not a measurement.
{"formula": "EuMn2GeN", "space_group": "Cmcm", "property": "plasma frequency and Fermi velocity", "method": {"name": "r²SCAN", "program": "The DFT code and BoltzTraP2 26.3.1", "known_error": "In our tests on 28 metals, its plasma frequencies missed the measured ones by 13% in the median and were mostly too high, most of all in the magnets Fe and FeSn, at 1.7 and 2.6 times the measured."}, "notes": ["BoltzTraP2 interpolated the bands from 605 irreducible k-points. The sums over the Fermi surface are at 300 K, without spin–orbit coupling. The plasma frequency is Drude's, unscreened. All electrons are taken to have one mean free path λ, which isn't calculated. Correlations that make electrons heavier are left out.", "These are the figures of the magnetic order that is given, and can change much with that order.", "The remaining notes are on the crystal's structure and ground state.", "r²SCAN puts Eu's filled 4f levels too high, which narrows the gap of a compound of divalent Eu or closes it, and its volume can be 5% too small. It also binds trivalent Eu too weakly, by about 0.6 eV for each Eu atom beyond its usual error, in our test against measurement.", "r²SCAN can give a metal moments that are too large, or that the real one lacks, and can choose the wrong order.", "r²SCAN's large moments on Mn made several metals' volumes over 5% too large in our tests."], "caution": "The crystal's structure or ground state is in some doubt; see the notes after the results.", "structure": {"cell": {"a": 3.741, "b": 11.432, "c": 7.456}, "sites": [["Eu", "4c", 0, 0.46, 0.25], ["Mn", "8f", 0, 0.1612, 0.0509], ["Ge", "4c", 0, 0.7342, 0.25], ["N", "4a", 0, 0, 0]], "relaxed_in": "r²SCAN", "starting_structure": "a guess, made by putting other elements into another crystal's structure, and relaxing or resizing it with learned potentials"}, "values": {"plasma_frequency_eV": 1.53, "rms_fermi_velocity_1e5_m_per_s": 1.63, "resistivity_times_mean_free_path_1e-16_ohm_m2": 43.1, "lowest_plasma_frequency_eV": 0.69, "highest_plasma_frequency_eV": 2.35, "resistivity_times_mean_free_path_along_best_axis_1e-16_ohm_m2": 21.2, "resistivity_times_mean_free_path_along_worst_axis_1e-16_ohm_m2": 155, "spin_polarisation_of_current_percent": -13}, "ground_state": {"method": "r²SCAN", "program": "dft", "energy_above_hull_meV_per_atom": 0, "magnetic_order": "ferrimagnetic"}, "notes_on_the_results": {"notes": ["The plasma frequency is 2.35 eV along a, 1.01 along c and 0.69 along b, with a root mean square of 1.53.", "The resistivity times λ is 21.2 × 10⁻¹⁶ Ω m² along a, 62.4 along c and 155 along b, with a harmonic mean of 43.1.", "The mean plasma frequency is 1.01 eV for the majority spin and 1.15 eV for the minority spin, which add in squares. In these sums the two spins have 0.49 and 0.05 states per eV and atom, with root-mean-square velocities of 1.13 and 4.00 × 10⁵ m/s. With one relaxation time, the current's spin polarisation is 13%, in favour of the minority spin.", "The remaining notes are on the crystal's structure and ground state.", "In its magnetic order, a distortion shifts atoms by up to 0.03 Å, which is averaged out in the structure that is given."]}, "run_times": {"this_property": ["r²SCAN single point with band energies, 6 runs (10 atoms, 540 k-points, spin-polarised): from 41 s (bands at 302 k-points) to 81 s (bands at 320 k-points) on 16 vCPUs (Intel Xeon), summing to 6.3 min.", "BoltzTraP2, band interpolation and Boltzmann transport, 3 runs (10 atoms, 19 bands): from 6 s (102 irreducible k-points) to 9 s (605 irreducible k-points) on 4 vCPUs (AMD EPYC), summing to 22 s.", "Together these used 1.7 vCPU-hours."]}}